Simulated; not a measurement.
{"series": "RuO(dmpd)* → RuO* + dmpd* (dmpd is 2,4-dimethylpentadienyl, C7H11), on the clean faces of conductors", "what_changes": "the face", "about": "These values are gathered from the members' own records, and the series may have further members that aren't given here. A pair of members is compared in the methods that have both. The methods disagree on it if two put it in opposite orders, each by more than any stated margin, and it's otherwise too close to tell if one is within that margin. Signs are counted likewise. A percentage is null where the mean size is within the margin. Agreement between methods doesn't show that they're right.", "quantities": [{"quantity": "the reaction's energy, in eV", "methods_and_checks": ["Plane-wave PAW DFT. rev-vdW-DF2 made the structures and vibrations, from starts that learned potentials proposed, and r²SCAN+rVV10, optB88-vdW and RPBE are single points on those structures. optB88-vdW is close kin to rev-vdW-DF2, so their agreement shows little, and RPBE has no dispersion, so it binds large fragments too weakly. A star marks what is adsorbed. Each fragment is alone in its cell on a clean face, where a film that grows is crowded and rough. Energies are electronic, with no zero-point energy unless they say so. Against 9 binding energies of H, O and small molecules on Ru, Rh and Ir, derived from measurements, the mean absolute error was 0.33 eV (29% of the mean size) in rev-vdW-DF2, 0.49 (43%) in r²SCAN+rVV10, 0.33 (29%) in optB88-vdW and 0.29 (25%) in RPBE. In rev-vdW-DF2, all of them were too strong. RPBE's error is mostly that of NH₃ and two alkanes, which it binds too weakly or not at all. In rev-vdW-DF2, 7 differences between them of over 0.2 eV (0.61 on average) were 25% off, and 100% had the right sign. So rev-vdW-DF2 missed our pass mark (0.2 eV and 25%, with differences under 50% off and 85% right in sign). Trends between faces are barely tested. No measured case had a halogen, a precursor or a large ligand, or was on Mo or a compound. In all 26 whole reactions that were checked against tabulated enthalpies (of metal halides, carbonyls and RuO₄), all four methods put the way from the gaseous precursor to the film too far uphill, by a mean 1.6 to 1.9 eV a molecule (47% to 57% of the mean size). Their spread doesn't show this error, and how it's shared among the steps is unknown."], "members": [{"member": "Ru(0001)", "rev-vdW-DF2": -0.04, "r²SCAN+rVV10": 0.03, "optB88-vdW": 0.06, "RPBE": -0.27}, {"member": "Ru(10-11)", "rev-vdW-DF2": -0.31, "r²SCAN+rVV10": -0.37, "optB88-vdW": -0.13, "RPBE": -0.04}, {"member": "Ru(10-15)", "rev-vdW-DF2": -0.83, "r²SCAN+rVV10": -0.92, "optB88-vdW": -0.74, "RPBE": -0.85}], "agreement": {"margin": 0.05, "all methods but RPBE": {"on_each_member's_sign": {"agree": 2, "disagree": 0, "too_close_to_tell": 1}, "on_each_pair's_order": {"agree": 3, "disagree": 0}}, "all methods": {"on_each_member's_sign": {"agree": 1, "disagree": 1, "too_close_to_tell": 1}, "on_each_pair's_order": {"agree": 2, "disagree": 1}}, "r²SCAN+rVV10 against rev-vdW-DF2": {"on_each_member's_sign": {"agree": 2, "disagree": 0, "too_close_to_tell": 1}, "on_each_pair's_order": {"agree": 3, "disagree": 0}, "mean_difference": -0.0267, "mean_absolute_difference_as_percent_of_the_mean_size": 18.6, "mean_absolute_difference_in_changes_between_members_as_percent_of_their_mean_size": 20.3}, "optB88-vdW against rev-vdW-DF2": {"on_each_member's_sign": {"agree": 2, "disagree": 0, "too_close_to_tell": 1}, "on_each_pair's_order": {"agree": 3, "disagree": 0}, "mean_difference": 0.123, "mean_absolute_difference_as_percent_of_the_mean_size": 31.4, "mean_absolute_difference_in_changes_between_members_as_percent_of_their_mean_size": 11.4}, "RPBE against rev-vdW-DF2": {"on_each_member's_sign": {"agree": 1, "disagree": 0, "too_close_to_tell": 2}, "on_each_pair's_order": {"agree": 2, "disagree": 1}, "mean_difference": 0.00667, "mean_absolute_difference_as_percent_of_the_mean_size": 44.1, "mean_absolute_difference_in_changes_between_members_as_percent_of_their_mean_size": 63.3}}}, {"quantity": "the barrier, as the rise from the reactants to the highest of them, the top and the products, in eV", "methods_and_checks": ["Plane-wave PAW DFT. rev-vdW-DF2 made the structures and vibrations, from starts that learned potentials proposed, and r²SCAN+rVV10, optB88-vdW and RPBE are single points on those structures. optB88-vdW is close kin to rev-vdW-DF2, so their agreement shows little, and RPBE has no dispersion, so it binds large fragments too weakly. A star marks what is adsorbed. Each fragment is alone in its cell on a clean face, where a film that grows is crowded and rough. Energies are electronic, with no zero-point energy unless they say so. Against 15 barriers of small molecules on Ru, Rh, Ir and NiAl, derived from measurements (three are those of functionals that match molecular beams, one of them RPBE), the mean absolute error was 0.41 eV (46% of the mean size) in rev-vdW-DF2, 0.50 (55%) in r²SCAN+rVV10, 0.35 (39%) in optB88-vdW and 0.16 (18%) in RPBE. On average rev-vdW-DF2 put the 7 from the gas 0.56 eV (77%) too low, the 5 splittings on the surface 0.29 eV (31%) too low and the 3 recombinations 0.28 eV (22%) too high. In rev-vdW-DF2, 29 differences between them of over 0.2 eV (0.87 on average) were 58% off, and 86% had the right sign. So rev-vdW-DF2 missed our pass mark (0.2 eV and 25%, with differences under 50% off and 85% right in sign). RPBE met it. Trends between faces are barely tested. No measured case had a halogen, a precursor or a large ligand, or was on Mo or a silicide. In all 26 whole reactions that were checked against tabulated enthalpies (of metal halides, carbonyls and RuO₄), all four methods put the way from the gaseous precursor to the film too far uphill, by a mean 1.6 to 1.9 eV a molecule (47% to 57% of the mean size). Their spread doesn't show this error, and how it's shared among the steps is unknown."], "members": [{"member": "Ru(0001)", "note": "The saddle's mode hardly changes the reacting Ru–C distance, so it's mainly another motion, such as a turn, a slide or an approach to the slab. ", "rev-vdW-DF2": 0.84, "r²SCAN+rVV10": 0.87, "optB88-vdW": 0.85, "RPBE": 0.98}, {"member": "Ru(10-11)", "rev-vdW-DF2": 0.48, "r²SCAN+rVV10": 0.5, "optB88-vdW": 0.55, "RPBE": 0.72}, {"member": "Ru(10-15)", "rev-vdW-DF2": 0.24, "r²SCAN+rVV10": 0.24, "optB88-vdW": 0.31, "RPBE": 0.28}], "agreement": {"margin": 0.05, "all methods but RPBE": {"on_each_member's_sign": {"agree": 3, "disagree": 0}, "on_each_pair's_order": {"agree": 3, "disagree": 0}}, "all methods": {"on_each_member's_sign": {"agree": 3, "disagree": 0}, "on_each_pair's_order": {"agree": 3, "disagree": 0}}, "r²SCAN+rVV10 against rev-vdW-DF2": {"on_each_member's_sign": {"agree": 3, "disagree": 0}, "on_each_pair's_order": {"agree": 3, "disagree": 0}, "mean_difference": 0.0167, "mean_absolute_difference_as_percent_of_the_mean_size": 3.2, "mean_absolute_difference_in_changes_between_members_as_percent_of_their_mean_size": 5.0}, "optB88-vdW against rev-vdW-DF2": {"on_each_member's_sign": {"agree": 3, "disagree": 0}, "on_each_pair's_order": {"agree": 3, "disagree": 0}, "mean_difference": 0.05, "mean_absolute_difference_as_percent_of_the_mean_size": 9.6, "mean_absolute_difference_in_changes_between_members_as_percent_of_their_mean_size": 10.0}, "RPBE against rev-vdW-DF2": {"on_each_member's_sign": {"agree": 3, "disagree": 0}, "on_each_pair's_order": {"agree": 3, "disagree": 0}, "mean_difference": 0.14, "mean_absolute_difference_as_percent_of_the_mean_size": 26.9, "mean_absolute_difference_in_changes_between_members_as_percent_of_their_mean_size": 33.3}}}]}